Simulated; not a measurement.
{"formula": "Tl3Nd2HoS6", "space_group": "C2/m", "property": "orbital make-up of the electronic states", "method": {"name": "r²SCAN+rVV10, with Löwdin's projections of the states", "program": "our DFT code", "known_error": "In our tests on 61 crystals, our DFT code and VASP agreed within 0.05 eV on a centre and 1 point on a share nine times in ten, but another choice of orbitals often changes a share by 10 to 60% of itself, and typically moves a centre by 0.1 eV, or by 0.3 for an early metal's d and 0.7 for a metal's p."}, "notes": ["Our DFT code projects the states on free atoms' orbitals, made orthogonal by Löwdin's method, and our own script averages over energy, so counts and shares are approximate.", "A shell's centre is the mean energy of the middle 80% of its filled states, over all its element's atoms, and its marks are the means around their 10% and 90% points. Its count includes its share of the bonds, so a formally empty shell has one too.", "Energies are from the valence-band top, and states are counted down to −17 eV. A shell may have gaps between its marks, so its centre is a mean and needn't be a level. Weight in a distant band can pull a mark far out, and the centre too.", "The shares of the highest filled and the lowest empty state are means over any states that are degenerate with them. Those within 0.3 eV can differ, since a flatter band nearby can outweigh that state.", "The rest of the states lies in shells that aren't named, such as most elements' outer s, or in no orbital, as between the atoms. Most metals' empty p shells aren't projected on, so their neighbours' counts and shares take in part of that weight.", "The d shells of Nd and Ho are wide enough to take in part of the neighbours' states, so their weight in the filled states can be too high.", "These states are calculated without spin–orbit coupling, which would split Tl 6p.", "The remaining notes are on the crystal's structure and ground state.", "Nd and Ho are calculated as trivalent, with their 4f electrons held in the core, so those moments and levels are left out. Their PAW files are pslibrary's, regenerated with an added f projector that was set by agreement with VASP.", "The gap in r²SCAN+rVV10 is typically 20 to 30% too narrow, by our tests.", "The ground state's values with spin–orbit coupling are our DFT code's without it, plus the changes that VASP finds in r²SCAN, since our DFT code can't add it with our PAW files that hold 4f electrons in the core."], "structure": {"cell": {"a": 7.078, "b": 12.255, "c": 7.802, "beta": 107.58}, "sites": [["Tl", "2a", 0, 0, 0], ["Tl", "4g", 0, 0.332, 0], ["Nd", "4h", 0, 0.1666, 0.5], ["Ho", "2d", 0, 0.5, 0.5], ["S", "4i", 0.2461, 0, 0.7062], ["S", "8j", 0.2293, 0.3388, 0.7036]], "relaxed_in": "r²SCAN+rVV10", "starting_structure": "a calculated one from the Alexandria database"}, "values": {"filled_shells": {"Tl 6s": {"electrons_per_atom": 1.9, "centre_eV": -4.53, "lower_mark_eV": -6.0, "upper_mark_eV": -1.3}, "Tl 6p": {"electrons_per_atom": 0.9, "centre_eV": null, "lower_mark_eV": null, "upper_mark_eV": -2.1}, "Nd 5d": {"electrons_per_atom": 1.8, "centre_eV": null, "lower_mark_eV": null, "upper_mark_eV": -1.7}, "Ho 5d": {"electrons_per_atom": 1.8, "centre_eV": null, "lower_mark_eV": null, "upper_mark_eV": -1.7}, "S 3p": {"electrons_per_atom": 4.7, "centre_eV": -2.49, "lower_mark_eV": -4.1, "upper_mark_eV": -1.4}}, "shares_within_0.3_eV_of_the_valence_band_top_percent": {"S 3p": 75, "Tl 6s": 20, "Nd 5d": 1, "Tl 6p": 1, "the rest": 2}, "shares_within_0.3_eV_of_the_conduction_band_bottom_percent": {"Nd 5d": 53, "Ho 5d": 14, "S 3p": 13, "Tl 6p": 10, "the rest": 10}, "shares_of_the_highest_filled_state_percent": {"S 3p": 77, "Tl 6s": 21, "the rest": 2}, "shares_of_the_lowest_empty_state_percent": {"Nd 5d": 56, "Tl 6p": 11, "Ho 5d": 10, "S 3p": 9, "Tl 6s": 1, "the rest": 14}}, "ground_state": {"method": "r²SCAN+rVV10", "program": "our DFT code", "energy_above_hull_meV_per_atom": 4, "magnetic_order_without_4f_moments": "none"}, "notes_on_the_results": {"notes": ["Part of Tl 6p lies far down, among the s bands, which pull its lower mark down to −12.3 eV, and can pull its centre too, which comes out at −4.77 eV, so neither is given as a value.", "Part of Nd 5d lies far down, among the s bands, which pull its lower mark down to −11.6 eV, and can pull its centre too, which comes out at −3.71 eV, so neither is given as a value.", "Part of Ho 5d lies far down, among the s bands, which pull its lower mark down to −12.2 eV, and can pull its centre too, which comes out at −3.85 eV, so neither is given as a value."]}, "run_times": {"this_property": ["Our DFT code, r²SCAN+rVV10 single point with density of states (12 atoms, 100 k-points, 800-point k-mesh for the density of states): 46 s on 16 vCPUs (Intel Xeon)."]}}